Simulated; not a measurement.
{"formula": "Cs3NiCl7", "space_group": "P4/mbm", "property": "refractive index and optical absorption", "method": {"name": "r²SCAN+U+rVV10 by independent particles, moved to HSE06's gap, without excitons, local fields, phonons or spin–orbit coupling", "program": "dft"}, "notes": ["The onsets share the error of HSE06's gap. In our tests on eight compounds of Cr, Fe, Co or Ni without moments, HSE06's gap was always wider than the measured one, by 0.5 to 2.3 eV, about as much as it lay above plain r²SCAN's.", "The remaining notes are on the crystal's structure and ground state.", "In a compound of low-spin Fe, Co or Ni without moments, the gap in r²SCAN+U+rVV10 can be too wide as well as too narrow."], "caution": "Some of these results are doubtful; see the notes after them.", "structure": {"cell": {"a": 9.629, "c": 7.104}, "sites": [["Cs", "2a", 0, 0, 0], ["Cs", "4h", 0.1803, 0.6803, 0.5], ["Ni", "2d", 0, 0.5, 0], ["Cl", "2b", 0, 0, 0.5], ["Cl", "4g", 0.1638, 0.6638, 0], ["Cl", "8k", 0.3842, 0.8842, 0.2211]], "relaxed_in": "r²SCAN+U+rVV10 (U = 2.4 eV on Ni)", "starting_structure": "a calculated one from the Alexandria database"}, "values": {"refractive_index_at_long_wavelengths": 2.02, "electronic_permittivity": 4.09, "refractive_index_at_589_nm": 2.32, "refractive_index_at_589_nm_by_polarisation": {"across c": 2.32, "along c": 2.33}, "birefringence_at_long_wavelengths": 0.07, "birefringence_at_589_nm": 0.014, "abbe_number": null, "onset_of_direct_absorption_at_1_per_μm_eV": 1.85, "onset_above_band_gap_eV": 0.05, "onset_of_direct_absorption_at_10_per_μm_eV": 2.56, "direct_absorption_at_589_nm_per_μm": 3.9, "efficiency_of_an_ideal_solar_cell_0.5_μm_thick_by_direct_absorption_percent": 24.6}, "ground_state": {"method": "r²SCAN+U+rVV10", "program": "dft", "energy_above_hull_meV_per_atom": 97, "magnetic_order": "none"}, "notes_on_the_results": {"notes": ["The shift to HSE06's gap, of 0.94 eV, is probably set by d or f levels. It would then be false for the other transitions, and this spectrum far from the real one.", "Every transition is moved up by 0.94 eV, which makes the least direct gap 1.84 eV, as in HSE06. The band gap in HSE06 is 1.80 eV, and without phonons nothing is absorbed between the two.", "The transition across r²SCAN+U+rVV10's least direct gap, at A, is weak: its Kane energy 2|p|²/m is 0.01 eV, as a mean over polarisations (0.02 across c and 0.00 along c). Several states lie at each end, and the Kane energy is summed over those at one end. The first transition at that point whose mean Kane energy is 1 eV or more lies 0.87 eV higher.", "The polarisations' onsets lie close together: their spread, from where one reaches 1 per μm to where all do, is 0.03 eV.", "Up to 9 eV, the mean ε₂, smoothed by 0.1 eV, has peaks of 7.8 at 2.7 eV and 8.5 at 5.1 eV.", "Light of 589 nm lies above the direct gap, so the index there is the real part of a complex one, which we haven't tested and which can change fast with the wavelength. The mean index rises by 0.8127 from 656 to 486 nm, for an Abbe number of 1.6, which doesn't count, since the crystal absorbs at or near those wavelengths.", "Sunlight (AM1.5G) offers 19.6 mA/cm² above the band gap of 1.80 eV, of which a film 500 nm thick on a mirror, with no reflection at its front, absorbs 17.8. With only the radiative loss of a perfect absorber with that gap, a film's efficiency would be 24.6%. That is as uncertain as the absorption near the edge.", "The shift exceeds the gap that it corrects, so the strength of the absorption near the edge is uncertain.", "If this gap lies between the filled and the empty d levels of Ni, HSE06 may overstate it, since in pyrite it sets such levels over 1 eV farther apart than GW does (Zhang and Jiang, 2021, Front. Chem. 9, 747972). The onsets would then be too high, and the index too low."], "on_the_method": {"known_error": "In our test on pyrite, in which so large a shift was set by d levels, this method put the edge of absorption over 1 eV too high."}}, "run_times": {"this_property": ["HSE06 single point with band energies (22 atoms, 36 k-points, bands at 5 k-points): 59 s on 32 vCPUs (Intel Xeon).", "r²SCAN+U+rVV10 single point with independent-particle optics (22 atoms, 72 k-points, 36-point k-mesh for the optics, 219 bands, k·p interpolation between the k-points): 26 s on 16 vCPUs (AMD EPYC).", "r²SCAN+U+rVV10 single point with independent-particle optics (22 atoms, 72 k-points, 1 k-point for the optics, 45 empty bands): 18 s on 16 vCPUs (AMD EPYC).", "Together these used 43 vCPU-minutes."]}}